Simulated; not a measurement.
{"formula": "Na3AlH6", "space_group": "P2_1/c", "property": "Seebeck coefficient against doping and temperature", "of": {"carriers": "holes"}, "method": {"name": "Boltzmann equation at a constant relaxation time, on HSE06's bands with spin–orbit coupling, as our own script fitted them to its levels and r²SCAN's", "program": "The DFT code and BoltzTraP2 26.3.1", "known_error": "In our only tests with gaps over 1 eV in r²SCAN, on three oxides and TiCoSb, whose gaps reach 2.2 eV, it fell short of all 14 measured coefficients, typically by a third."}, "notes": ["BoltzTraP2 interpolated the bands from 178 k-points that symmetry leaves distinct, and misses further points near the edges by about 1 meV.", "Each mass is that of one parabolic band with as many holes and the same conductivity or Seebeck coefficient.", "The values without an axis are for grains of all orientations side by side. In so low a symmetry the axes are the conductivity's principal ones, which are found anew at each doping and temperature.", "While one sign of carrier conducts, the coefficient depends on how the relaxation time changes with energy, and not on its length. The second set of values has scattering in proportion to the density of states, which in doped crystals missed measurements by more, nearly always falling short, and sometimes had the wrong sign.", "The highest power factor is sought among the dopings of 10¹⁷ to 10²¹ per cm³ that give the coefficient the carriers' own sign, and leave the Fermi level within 0.5 eV of the gap.", "Doping only moves the Fermi level in the static crystal's bands, which is crude at 10²¹ per cm³. Phonon drag and polarons are left out, and whether the crystal can be so doped or so heated isn't calculated.", "The remaining notes are on the crystal's structure and ground state.", "The gap in r²SCAN is typically 20 to 30% too narrow, by our tests."], "values": {"net_doping_per_cm3": [1e+18, 1e+19, 1e+20, 1e+21], "seebeck_coefficient_microvolt_per_K": {"300 K": [590, 393, 202, 63], "600 K": [680, 482, 286, 114], "900 K": [733, 535, 338, 154]}, "seebeck_coefficient_with_scattering_by_density_of_states_microvolt_per_K": {"300 K": [542, 346, 161, 28], "600 K": [625, 427, 232, 56], "900 K": [673, 474, 278, 89]}, "seebeck_coefficient_by_axis_microvolt_per_K": {"best conducting": {"300 K": [591, 393, 203, 69], "600 K": [685, 487, 292, 119], "900 K": [737, 538, 341, 155]}, "second": {"300 K": [591, 394, 202, 52], "600 K": [673, 475, 278, 102], "900 K": [724, 526, 329, 146]}, "third": {"300 K": [588, 391, 199, 57], "600 K": [675, 477, 282, 113], "900 K": [734, 536, 340, 160]}}, "conductivity_over_relaxation_time_1e18_per_ohm_m_s": {"300 K": [0.015, 0.15, 1.5, 14], "600 K": [0.014, 0.14, 1.4, 12], "900 K": [0.012, 0.12, 1.1, 9.9]}, "conductivity_over_relaxation_time_by_axis_1e18_per_ohm_m_s": {"best conducting": {"300 K": [0.025, 0.25, 2.5, 25], "600 K": [0.024, 0.24, 2.4, 22], "900 K": [0.02, 0.2, 2.0, 17]}, "second": {"300 K": [0.013, 0.14, 1.4, 12], "600 K": [0.012, 0.12, 1.2, 10], "900 K": [0.0098, 0.098, 0.96, 7.9]}, "third": {"300 K": [0.0069, 0.069, 0.68, 5.9], "600 K": [0.0062, 0.062, 0.61, 5.2], "900 K": [0.0051, 0.051, 0.5, 4.2]}}, "fermi_level_below_the_valence_band_top_eV": {"300 K": [-0.11, -0.05, 0.02, 0.16], "600 K": [-0.28, -0.16, -0.04, 0.14], "900 K": [-0.48, -0.3, -0.12, 0.09]}, "conductivity_mass_in_electron_masses": {"300 K": [1.9, 1.9, 1.9, 2.0], "600 K": [2.0, 2.0, 2.0, 2.3], "900 K": [2.4, 2.4, 2.5, 2.9]}, "seebeck_mass_in_electron_masses": {"300 K": [2.1, 2.1, 2.1, 2.1], "600 K": [2.1, 2.1, 2.1, 2.1], "900 K": [2.1, 2.1, 2.1, 2.1]}, "highest_power_factor_over_relaxation_time_1e10_W_per_m_K2_s": {"300 K": 6.9, "600 K": 17, "900 K": 24}, "doping_at_that_power_factor_per_cm3": {"300 K": 3e+20, "600 K": 6e+20, "900 K": 8e+20}, "seebeck_coefficient_at_that_power_factor_microvolt_per_K": {"300 K": 136, "600 K": 152, "900 K": 173}, "gap_of_these_bands_eV": 4.0}, "structure": {"cell": {"a": 5.312, "b": 5.503, "c": 9.297, "beta": 124.8}, "sites": [["Na", "2a", 0, 0, 0], ["Na", "4e", 0.2581, 0.0482, 0.7474], ["Al", "2d", 0.5, 0, 0.5], ["H", "4e", 0.1841, 0.045, 0.283], ["H", "4e", 0.2732, 0.6699, 0.0443], ["H", "4e", 0.3994, 0.2327, 0.0612]], "relaxed_in": "r²SCAN", "starting_structure": "a measured one, of the deuterated compound, from the Crystallography Open Database"}, "ground_state": {"method": "r²SCAN", "program": "dft", "energy_above_hull_meV_per_atom": 0, "magnetic_order": "none"}, "notes_on_the_results": {"notes": ["The bands are r²SCAN's, corrected by a fit to HSE06's own levels at 57 k-points. Near the edges the fit misses a point that is left out of it by about 1 meV, on average.", "The bands have a gap of 4.00 eV, against a gap of 3.54 eV in r²SCAN with spin–orbit coupling.", "Within 0.3 eV of their top, the valence bands have maxima at Γ (one valley)."]}, "run_times": {"this_property": ["r²SCAN+SOC single point with band energies, 5 runs (20 atoms, 36 k-points): from 7 s (bands at 12 k-points) to 15 s (bands at 90 k-points) on 16 vCPUs (AMD EPYC), summing to 51 s.", "Gaussian-process model of a hybrid's correction to the bands, 3 runs: 1 to 2 s each on 4 vCPUs (AMD EPYC), summing to 5 s.", "HSE06+SOC single point with band energies, 2 runs (20 atoms, 24 k-points, light settings): 55 s (bands at 20 k-points) and 70 s (bands at 25 k-points) on 16 vCPUs (AMD EPYC).", "BoltzTraP2, band interpolation and Boltzmann transport (20 atoms, 6 bands, 178 irreducible k-points): 4 s on 4 vCPUs (AMD EPYC).", "BoltzTraP2, band interpolation and search for valleys (20 atoms, 6 bands, 178 irreducible k-points): 3 s on 4 vCPUs (AMD EPYC).", "Together these used 48 vCPU-minutes."]}}